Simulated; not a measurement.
{"formula": "MgCuSb", "space_group": "F-43m", "property": "relaxed structure and formation energy", "method": {"name": "r²SCAN", "program": "dft", "known_error": "On compounds other than oxides and halides in our tests, it missed measured formation enthalpies by 0.06 eV per atom and volumes by 1.6% on average."}, "notes": ["A learned potential took the relaxation's first steps, and DFT finished it. No distortion of lower symmetry was looked for, except any that an order of spins or orbitals brings, so the crystal may be unstable against one.", "The values with spin–orbit coupling rest on a further run, with no atom moved. All the others leave it out.", "The hull is built from a list of measured and predicted phases of these elements, in the same method. Most of those were relaxed by a learned potential and then loosely by DFT, which in a few left the potential's cell as it was.", "In our tests the cohesive energies of 22 transition metals missed by 0.4 eV per atom on average, and a compound carries its elements' errors in proportion.", "The states at the Fermi level are averaged over about 0.1 eV.", "The formation energy is relative to hcp Mg, fcc Cu and rhombohedral Sb."], "structure": {"cell": {"a": 6.186}, "sites": [["Mg", "4a", 0, 0, 0], ["Cu", "4c", 0.25, 0.25, 0.25], ["Sb", "4b", 0.5, 0.5, 0.5]], "relaxed_in": "r²SCAN", "before_relaxation": {"source": "a measured one from the Crystallography Open Database", "space_group": "F-43m", "cell": {"a": 6.168}, "sites": [["Mg", "4a", 0, 0, 0], ["Cu", "4c", 0.25, 0.25, 0.25], ["Sb", "4b", 0.5, 0.5, 0.5]]}}, "values": {"formation_energy_eV_per_atom": -0.337, "energy_above_hull_meV_per_atom": 0, "cohesive_energy_eV_per_atom": 3.05, "band_gap_eV": 0.0, "states_at_fermi_level_per_eV_per_atom": 0.11, "unenhanced_sommerfeld_coefficient_mJ_per_K2_per_mol_of_atoms": 0.25, "density_g_per_cm3": 5.88, "volume_Å3_per_atom": 19.73, "magnetic_order": "none", "formation_energy_with_spin_orbit_eV_per_atom": -0.335, "band_gap_with_spin_orbit_eV": 0.0, "states_at_fermi_level_with_spin_orbit_per_eV_per_atom": 0.11, "dimensions_of_bonding": 3, "is_polar": false, "nearest_neighbours_Å": {"Cu–Sb": 2.68, "Mg–Cu": 2.68}, "neighbours": {"Mg": "4 Cu at 2.68 Å and 6 Sb at 3.09 Å", "Cu": "4 Mg at 2.68 Å and 4 Sb at 2.68 Å", "Sb": "4 Cu at 2.68 Å and 6 Mg at 3.09 Å"}, "lowest_mixture_of_other_formulas": [{"formula": "Mg3Sb2", "space_group": "Ia-3", "share_of_atoms": 0.556, "formation_energy_eV_per_atom": -0.517, "structure_is_from": "the Materials Project"}, {"formula": "Cu", "share_of_atoms": 0.333}, {"formula": "Sb", "share_of_atoms": 0.111}], "energy_above_that_mixture_meV_per_atom": -50}, "measured": ["Measured at an unlisted temperature: a = 6.168 Å (Nuss and Jansen, Zeitschrift für anorganische und allgemeine Chemie 628, 1152, 2002; COD 1536177). The relaxed volume is 0.9% larger.", "Measured: volume 19.55 Å³/atom (diffraction)."], "notes_on_the_results": {"notes": ["The Mg₃Sb₂ in the mixture lies 21 meV per atom below its usual form, which is in space group P-3m1 (COD 1539534).", "Learned potentials relaxed some other structures of this formula and put them higher, and DFT didn't calculate them. The nearest are in space groups P4/nmm, Pnma and P6_3/mmc, and are estimated to lie about 85, 90 and 180 meV per atom higher.", "The relaxed crystal is itself among the listed phases, one from the Materials Project, and the Materials Project or the COD lists a sample in its space group.", "No lower state came from starting with parallel spins.", "It has no gap, as the valence and conduction bands overlap, by at least 0.55 eV.", "With spin–orbit coupling it has no gap, as the valence and conduction bands overlap by at least 0.72 eV. Without it there is none, as they overlap by at least 0.55 eV. The two overlaps come from different k-points, so a change in them needn't all be the coupling's."]}, "run_times": {"relaxation_and_ground_state": ["r²SCAN single point, 4 runs (3 atoms): from 4 s (8×8×8 k-mesh, light settings) to 9 s (8×8×8 k-mesh, spin-polarised, light settings) on 4 vCPUs, summing to 28 s.", "r²SCAN relaxation, 2 runs (3 atoms): 14 s (9×9×9 k-mesh, 4 steps) and 56 s (15×15×15 k-mesh, 3 steps) on 4 vCPUs (Intel Xeon).", "r²SCAN single point with band energies, 4 runs (3 atoms, 9×9×9 k-mesh): from 3 s (bands at 6 k-points) to 29 s (bands at 376 k-points) on 4 vCPUs, summing to 56 s.", "r²SCAN single point with density of states (3 atoms, 13×13×13 k-mesh): 13 s on 4 vCPUs (Intel Xeon).", "r²SCAN+SOC single point with density of states (3 atoms, 13×13×13 k-mesh): 46 s on 4 vCPUs (Intel Xeon).", "r²SCAN+SOC single point with band energies (3 atoms, 13×13×13 k-mesh, bands at 9 k-points): 36 s on 4 vCPUs (Intel Xeon).", "Together these used 17 vCPU-minutes."]}}